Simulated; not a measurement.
{"formula": "Y2ScIn3Se6", "space_group": "C2/m", "property": "infrared spectrum", "method": {"name": "r²SCAN+rVV10, from the harmonic vibrations at Γ and the Born charges, with the response to a field in r²SCAN", "program": "dft", "known_error": "In our tests of r²SCAN on 200 measured infrared and Raman lines of 41 crystals, half of the frequencies were within 1.6% and nine in ten within 7%, soft ones worst, but no intensity was compared with a measurement."}, "notes": ["By symmetry, the optical modes are 7Ag + 8Bg, seen in Raman spectra alone; and 7Au + 11Bu, seen in infrared spectra alone.", "Only a few kinds of bond are examined in naming a mode's motion, so it may also stretch others.", "The lines are at their harmonic, transverse frequencies. Stability away from Γ wasn't calculated. Intensities are areas, averaged over directions and for a mole of the formula as it's written. A relative one has the largest as 100, and is null where symmetry forbids the line. Brackets give the direction of the field that is absorbed. Only the main shares of the kinetic energy are given."], "caution": "Some of these results are doubtful; see the notes after them.", "structure": {"cell": {"a": 7, "b": 12.108, "c": 7.991, "beta": 106.92}, "sites": [["Y", "4g", 0, 0.3336, 0], ["Sc", "2a", 0, 0, 0], ["In", "2d", 0, 0.5, 0.5], ["In", "4h", 0, 0.1699, 0.5], ["Se", "4i", 0.251, 0, 0.7898], ["Se", "8j", 0.2286, 0.1601, 0.2053]], "relaxed_in": "r²SCAN+rVV10", "starting_structure": "a calculated one from the Alexandria database"}, "values": {"infrared_active_lines": 18, "strongest_line_cm-1": 159, "its_intensity_km_per_mol": 947, "total_intensity_km_per_mol": 4689, "highest_polar_longitudinal_frequency_cm-1": 256, "lines": [{"frequency_cm-1": 26, "symmetry": "Bg", "relative_intensity": null, "raman_active": true, "kinetic_energy": "In 100%"}, {"frequency_cm-1": 26, "symmetry": "Bu (⊥ b)", "relative_intensity": 0, "raman_active": false, "kinetic_energy": "In 100%"}, {"frequency_cm-1": 47, "symmetry": "Bu (⊥ b)", "relative_intensity": 14, "raman_active": false, "kinetic_energy": "In 67%, Se 21%"}, {"frequency_cm-1": 47, "symmetry": "Au (∥ b)", "relative_intensity": 14, "raman_active": false, "kinetic_energy": "In 67%, Se 21%"}, {"frequency_cm-1": 58, "symmetry": "Bg", "relative_intensity": null, "raman_active": true, "kinetic_energy": "In 86%"}, {"frequency_cm-1": 58, "symmetry": "Bu (⊥ b)", "relative_intensity": 5, "raman_active": false, "kinetic_energy": "In 92%"}, {"frequency_cm-1": 59, "symmetry": "Au (∥ b)", "relative_intensity": 0, "raman_active": false, "kinetic_energy": "In 93%"}, {"frequency_cm-1": 59, "symmetry": "Ag", "relative_intensity": null, "raman_active": true, "kinetic_energy": "In 94%"}, {"frequency_cm-1": 67, "symmetry": "Bu (⊥ b)", "relative_intensity": 96, "raman_active": false, "kinetic_energy": "In 60%, Se 39%"}, {"frequency_cm-1": 77, "symmetry": "Bg", "relative_intensity": null, "raman_active": true, "kinetic_energy": "Se 50%, Y 42%"}, {"frequency_cm-1": 94, "symmetry": "Bu (⊥ b)", "relative_intensity": 0, "raman_active": false, "kinetic_energy": "Se 64%, Y 18%"}, {"frequency_cm-1": 113, "symmetry": "Ag", "relative_intensity": null, "raman_active": true, "kinetic_energy": "Se 92%"}, {"frequency_cm-1": 115, "symmetry": "Bg", "relative_intensity": null, "raman_active": true, "kinetic_energy": "Se 89%"}, {"frequency_cm-1": 118, "symmetry": "Bu (⊥ b)", "relative_intensity": 12, "raman_active": false, "kinetic_energy": "Se 80%"}, {"frequency_cm-1": 120, "symmetry": "Au (∥ b)", "relative_intensity": 11, "raman_active": false, "kinetic_energy": "Se 80%"}, {"frequency_cm-1": 120, "symmetry": "Bg", "relative_intensity": null, "raman_active": true, "kinetic_energy": "Se 76%, Y 22%"}, {"frequency_cm-1": 122, "symmetry": "Ag", "relative_intensity": null, "raman_active": true, "kinetic_energy": "Se 81%, Y 17%"}, {"frequency_cm-1": 129, "symmetry": "Bg", "relative_intensity": null, "raman_active": true, "kinetic_energy": "Se 99%", "motion": "stretches Y–Se"}, {"frequency_cm-1": 130, "symmetry": "Bu (⊥ b)", "relative_intensity": 3, "raman_active": false, "kinetic_energy": "Se 96%"}, {"frequency_cm-1": 131, "symmetry": "Ag", "relative_intensity": null, "raman_active": true, "kinetic_energy": "Se 93%"}, {"frequency_cm-1": 136, "symmetry": "Au (∥ b)", "relative_intensity": 3, "raman_active": false, "kinetic_energy": "Se 94%"}, {"frequency_cm-1": 156, "symmetry": "Ag", "relative_intensity": null, "raman_active": true, "kinetic_energy": "Se 99%"}, {"frequency_cm-1": 156, "symmetry": "Bg", "relative_intensity": null, "raman_active": true, "kinetic_energy": "Y 53%, Se 47%", "motion": "stretches Y–Se"}, {"frequency_cm-1": 158, "symmetry": "Au (∥ b)", "relative_intensity": 8, "raman_active": false, "kinetic_energy": "Se 96%", "motion": "stretches Y–Se"}, {"frequency_cm-1": 158, "symmetry": "Bu (⊥ b)", "relative_intensity": 39, "raman_active": false, "kinetic_energy": "Se 41%, Y 31%, Sc 28%", "motion": "stretches Y–Se and Sc–Se"}, {"frequency_cm-1": 159, "symmetry": "Au (∥ b)", "relative_intensity": 100, "raman_active": false, "kinetic_energy": "Se 48%, Y 46%", "motion": "stretches Y–Se"}, {"frequency_cm-1": 161, "symmetry": "Bu (⊥ b)", "relative_intensity": 76, "raman_active": false, "kinetic_energy": "Y 49%, Se 39%", "motion": "stretches Y–Se"}, {"frequency_cm-1": 165, "symmetry": "Ag", "relative_intensity": null, "raman_active": true, "kinetic_energy": "Se 98%", "motion": "stretches Y–Se"}, {"frequency_cm-1": 183, "symmetry": "Bg", "relative_intensity": null, "raman_active": true, "kinetic_energy": "Y 72%, Se 28%", "motion": "stretches Y–Se"}, {"frequency_cm-1": 183, "symmetry": "Ag", "relative_intensity": null, "raman_active": true, "kinetic_energy": "Y 67%, Se 33%", "motion": "stretches Y–Se"}, {"frequency_cm-1": 200, "symmetry": "Bu (⊥ b)", "relative_intensity": 20, "raman_active": false, "kinetic_energy": "Sc 79%", "motion": "stretches Sc–Se"}, {"frequency_cm-1": 207, "symmetry": "Au (∥ b)", "relative_intensity": 27, "raman_active": false, "kinetic_energy": "Sc 84%", "motion": "stretches Sc–Se"}, {"frequency_cm-1": 231, "symmetry": "Bu (⊥ b)", "relative_intensity": 66, "raman_active": false, "kinetic_energy": "Sc 53%, Y 29%", "motion": "stretches Sc–Se"}]}, "ground_state": {"method": "r²SCAN+rVV10", "program": "dft", "energy_above_hull_meV_per_atom": 39, "magnetic_order": "none"}, "notes_on_the_results": {"notes": ["The second strongest line, at 67 cm⁻¹, is 96% as strong as the strongest, so a small error could make them change places.", "The Born charges, as means over directions and each element's atoms, are 3.67 for Y, 3.90 for Sc, 2.57 for In and −3.16 for Se. A line's dipole needn't follow from the mean Born charges, since their principal values run from 2.69 to 4.18 for Y and from 1.97 to 3.75 for In.", "The remaining notes are on the crystal's structure and ground state.", "At its size, the gap in r²SCAN+rVV10 is typically 20 to 40% too narrow, by our tests, and can be under half the real one."]}, "run_times": {"this_property": ["r²SCAN+rVV10 finite-difference Γ-point phonons with their ground state (12 atoms, 84 k-points): 3.0 min on 16 vCPUs (Intel Xeon).", "r²SCAN DFPT permittivity and Born charges with their ground state (12 atoms, 84 k-points, 288-point k-mesh for the density and further k-points of its own for the field's response): 3.8 min on 16 vCPUs (Intel Xeon).", "Together these used 1.8 vCPU-hours."]}}